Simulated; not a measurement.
{"formula": "RbUSbO6", "space_group": "Imma", "property": "refractive index and optical absorption", "method": {"name": "r²SCAN by independent particles, moved to HSE06's gap, without excitons, local fields, phonons or spin–orbit coupling", "program": "dft", "known_error": "In our tests on 54 crystals with direct gaps over 1.2 eV, it missed the refractive index measured below the gap by 3% on average, while Abbe numbers were about a quarter too high, and absorption near the edge was often only half the measured."}, "notes": ["The onsets share the error of HSE06's gap. In our three tests on gaps that end in an empty f level, HSE06 without spin–orbit coupling lay 0 to 1.1 eV above the measured optical gap.", "Coordinates of k are in the reciprocal axes of the conventional cell.", "The remaining notes are on the crystal's structure and ground state.", "Where empty 5f levels set the gap, that in r²SCAN can be far narrower than a hybrid functional's, and we haven't tested it against measurement.", "With spin–orbit coupling a gap in r²SCAN is usually too narrow, so it needn't be nearer the real one than the gap without."], "caution": "Some of these results are doubtful; see the notes after them.", "values": {"refractive_index_at_long_wavelengths": 1.9, "electronic_permittivity": 3.62, "refractive_index_at_589_nm": 1.95, "refractive_index_at_589_nm_by_polarisation": {"along a": 1.95, "along b": 1.97, "along c": 1.94}, "birefringence_at_long_wavelengths": 0.022, "birefringence_at_589_nm": 0.032, "abbe_number": 23, "onset_of_direct_absorption_at_1_per_μm_eV": 4.13, "onset_above_band_gap_eV": 0.8, "onset_of_direct_absorption_at_10_per_μm_eV": 4.3, "direct_absorption_at_589_nm_per_μm": 0, "efficiency_of_an_ideal_solar_cell_0.5_μm_thick_by_direct_absorption_percent": 0.1}, "structure": {"cell": {"a": 7.314, "b": 7.882, "c": 10.749}, "sites": [["Rb", "4e", 0, 0.25, 0.5946], ["U", "4a", 0, 0, 0], ["Sb", "4c", 0.25, 0.25, 0.25], ["O", "4e", 0, 0.25, 0.3149], ["O", "4e", 0, 0.25, 0.9299], ["O", "16j", 0.1982, 0.0705, 0.1248]], "relaxed_in": "r²SCAN", "starting_structure": "a calculated one from the Alexandria database"}, "ground_state": {"method": "r²SCAN", "program": "dft", "energy_above_hull_meV_per_atom": 0, "magnetic_order": "none"}, "notes_on_the_results": {"notes": ["Every transition is moved up by 1.39 eV, which makes the least direct gap 3.33 eV, as in HSE06. That is also its band gap.", "The transition across r²SCAN's least direct gap, at the zone-boundary point k = (0, 0, 1), is forbidden or nearly so: its Kane energy 2|p|²/m is under 0.01 eV. No transition at that point up to 3.0 eV higher has a mean Kane energy of 1 eV.", "Direct absorption that is under 1 per μm, but can still matter in a thick piece, begins at the least direct gap of 3.33 eV.", "Some polarisation reaches 1 per μm at 4.12 eV, and at 4.20 eV all of them do, a spread of 0.09 eV. By axis, it is first reached at 4.14 eV along a, 4.12 eV along b and 4.20 eV along c.", "Up to 10 eV, the mean ε₂, smoothed by 0.1 eV, has peaks of 2.5 at 5.1 eV, 2.8 at 5.7 eV, 2.9 at 6.8 eV and 3.5 at 8.0 eV.", "With an empty 5f shell, the real absorption can begin far under HSE06's gap. UO₃'s begins about 1 eV under it (Wei et al., Chem. Sci. 16, 6744, 2025), and uranyl salts absorb from 2.5 eV (Skrodzki et al., Sci. Rep. 8, 11629, 2018), though our HSE06 gives UO₂F₂ a gap of 5.0 eV. If p, d or f levels of uranium and Sb form a band edge, spin–orbit coupling mixes them, which can brighten a weak or forbidden transition, though not one that parity forbids, and can shrink the spread between polarisations. r²SCAN misplaces the f levels of uranium, so the transitions from or to them are unreliable.", "Spin–orbit coupling, which is left out, narrows the least direct gap by 0.11 eV, and may move the onsets by as much."]}, "run_times": {"this_property": ["HSE06 single point with band energies (18 atoms, 45 k-points, bands at 6 k-points): 3.6 min on 16 vCPUs (Intel Xeon).", "r²SCAN single point with independent-particle optics (18 atoms, 72 k-points, 36-point k-mesh for the optics, 161 bands, k·p interpolation between the k-points): 67 s on 4 vCPUs (Intel Xeon).", "r²SCAN single point with independent-particle optics (18 atoms, 72 k-points, 1 k-point for the optics, 52 empty bands): 20 s on 4 vCPUs (Intel Xeon).", "Together these used 64 vCPU-minutes."]}}